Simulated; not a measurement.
{"material": "amorphous Ge₃₈Te₆₂", "family": "infrared chalcogenide glasses", "design": {"base": "Te", "second": "Ge", "second_percent": 38, "third": null, "third_percent": 0, "fourth": null, "fourth_percent": 0}, "nominal_atomic_percent": {"Ge": 38.0, "Te": 62.0}, "method": "One cell of this glass, which learned potentials quenched from the melt and DFT then relaxed. One cell's values scatter about the glass's. The melts were cooled under a load, which was chosen to bring six trial glasses near their measured densities. So fast a quench leaves more disorder than a real glass has, and the composition may really crystallise or unmix. VASP then calculated the cells in r²SCAN+rVV10 at one k-point, without spin. A cell counts as relaxed if no force is over 0.15 eV/Å. A learned potential proposes how the ions follow a strain or a field, and directions in which it slides are pinned. That can leave one cell's modulus a fifth too high. The moduli are Voigt's averages, an upper bound. Neighbours are counted within 0.4 Å of the sum of their covalent radii but not across four-membered rings, and their means are over the atoms. The mean bond length averages each kind of bond's median. The formation energy is from the elements' crystals and molecules, whose runs had their own cutoff and k-meshes, with no correction. The electrons' responses are plain r²SCAN's. The spectrum is of independent electrons on a finer mesh, with the empty bands raised by HSE06's shift. Tauc's line is fitted where α is 100,000 to 400,000 per cm. The index is at 1550 nm, from that spectrum alone. The index leaves out the defects' absorption, below the Tauc gap or under 0.25 eV in r²SCAN. A nearly gapless cell's index can be a fifth from the others'.", "check_against_measurements": {"summary": "Against measurements on chalcogenide films and glasses, this method's mean error, and its root-mean-square error in a change, were: density 3% low and 4% (32 cases, and 1 with no value); Young's modulus 14% low and 20% (32 cases); index 7% high and 11% (18 cases); dielectric constant κ 4% high and 24% (8 cases, and 2 with no value); Tauc gap 22% low and 29% (27 cases). Over amorphous materials of all sorts, they were 1% high and 2% for 50 bond lengths, and 1% high and 13% for 53 coordination numbers. Between like materials the Tauc gap did no better than predicting no change. There were too few cases to judge dielectric constant κ. No formation energy or thermal conductivity was compared.", "properties": {"density": {"bar": "met", "least_change_taken_as_resolved": "10%"}, "Young's modulus": {"bar": "missed, with an error in a change of 20%, against a bar of 13% and 44% for predicting no change", "least_change_taken_as_resolved": "22%"}, "refractive index": {"bar": "missed, with an error in a change of 11%, against a bar of 3.5% and 22% for predicting no change", "least_change_taken_as_resolved": "13%"}, "mean bond length": {"bar": "missed, with an error in a change of 2.7% among films, against a bar of 2% and 22% for predicting no change", "least_change_taken_as_resolved": "4%"}, "mean coordination number": {"bar": "missed, with an error in a change of 13% (15% among films), against a bar of 10% and 69% for predicting no change", "least_change_taken_as_resolved": "17%"}}, "failed": {"Tauc gap, between like materials": "an error in a change of 29%, against a bar of 9% and 24% for predicting no change"}}, "atoms_in_the_cell": {"Ge": 38, "Te": 62}, "density_g_per_cm3": 5.268, "youngs_modulus_gpa": 20.262, "mean_coordination": 2.76, "mean_bond_length_angstrom": 2.678, "formation_energy_ev_per_atom": 0.062, "refractive_index": 4.4, "tauc_gap_ev": 0.516, "bulk_modulus_gpa": 12.742, "shear_modulus_gpa": 8.203, "electronic_dielectric_constant": 15.222, "hse06_gap_between_levels_at_gamma_ev": 0.569, "failures": [], "structure_from_the_learned_potential": {"cubic_cell_side_angstrom": 14.873, "positions_angstrom": {"Ge": [[14.045, 14.323, 1.427], [10.954, 5.829, 13.254], [1.621, 5.351, 1.84], [2.967, 0.076, 0.907], [4.568, 4.91, 5.027], [8.333, 8.324, 3.612], [7.709, 1.296, 11.874], [5.674, 11.824, 5.016], [13.75, 0.189, 8.557], [9.308, 10.814, 9.239], [4.752, 6.118, 8.381], [5.318, 13.859, 3.466], [4.721, 0.846, 9.984], [4.644, 9.15, 2.722], [11.161, 6.592, 5.459], [2.957, 4.929, 9.588], [10.058, 10.029, 6.909], [12.217, 13.391, 0.116], [2.119, 3.014, 2.738], [8.32, 6.148, 7.393], [13.007, 11.792, 9.586], [4.667, 7.894, 11.683], [1.408, 6.973, 6.583], [12.814, 6.733, 1.303], [8.737, 0.038, 14.687], [6.718, 13.59, 7.694], [2.223, 8.831, 0.173], [10.322, 11.902, 12.731], [13.129, 3.108, 14.577], [13.01, 3.093, 10.875], [12.262, 3.324, 6.688], [7.887, 6.524, 14.28], [5.331, 7.218, 4.387], [14.873, 0.407, 4.864], [5.718, 4.132, 11.86], [2.992, 9.861, 11.5], [14.851, 8.889, 9.013], [1.796, 11.868, 2.502]], "Te": [[3.79, 10.869, 0.581], [2.051, 4.531, 5.717], [10.873, 7.638, 7.847], [0.946, 7.241, 3.573], [11.314, 14.68, 7.535], [12.125, 1.117, 5.213], [2.895, 2.372, 8.928], [3.643, 6.67, 0.788], [6.788, 11.476, 9.196], [13.827, 1.965, 2.054], [6.001, 4.214, 7.118], [14.118, 14.163, 10.967], [6.072, 4.41, 14.508], [5.439, 14.097, 0.803], [8.34, 2.635, 14.461], [6.501, 7.29, 9.894], [13.37, 5.229, 5.232], [1.084, 13.488, 14.681], [12.992, 5.571, 11.601], [0.989, 8.848, 12.786], [14.821, 1.808, 12.202], [10.664, 2.098, 10.623], [8.825, 5.686, 11.828], [9.516, 9.563, 11.551], [11.189, 0.572, 13.746], [0.669, 13.971, 7.118], [13.98, 13.006, 3.669], [0.175, 9.234, 1.781], [3.824, 8.054, 6.958], [3.584, 13.354, 9.882], [11.045, 4.656, 0.768], [10.098, 3.573, 8.142], [7.113, 10.359, 2.554], [6.117, 8.516, 13.718], [3.259, 10.612, 4.565], [14.301, 9.178, 6.454], [8.847, 13.935, 2.24], [0.655, 6.271, 9.124], [12.498, 11.347, 6.917], [8.396, 13.778, 5.696], [2.546, 2.476, 0.114], [10.41, 11.883, 1.236], [12.765, 9.327, 10.524], [4.322, 13.701, 6.744], [7.145, 0.979, 8.947], [2.02, 10.519, 9.19], [7.248, 6.187, 2.684], [9.334, 4.733, 5.295], [14.845, 5.435, 14.694], [4.926, 3.281, 3.065], [6.777, 0.98, 4.46], [10.622, 12.925, 10.132], [13.102, 11.568, 13.429], [3.974, 12.111, 12.47], [10.941, 8.417, 3.592], [14.215, 2.835, 8.447], [7.262, 8.325, 6.025], [7.651, 13.557, 12.742], [3.31, 5.511, 12.14], [4.978, 1.522, 12.477], [11.653, 8.147, 14.149], [2.754, 14.535, 3.511]]}}, "structure_relaxed_by_dft": {"cubic_cell_side_angstrom": 14.983, "positions_angstrom": {"Ge": [[14.246, 14.582, 1.409], [11.072, 5.898, 13.356], [1.579, 5.486, 2.035], [3.029, 0.195, 0.993], [4.63, 4.851, 5.167], [8.402, 8.343, 3.482], [7.665, 1.303, 11.794], [5.826, 11.716, 4.851], [13.887, 0.119, 8.587], [9.407, 10.864, 9.31], [4.747, 6.262, 8.514], [5.459, 13.887, 3.442], [4.515, 0.913, 10.186], [4.962, 9.156, 2.386], [11.14, 6.617, 5.476], [2.983, 5.113, 9.83], [10.119, 10.142, 6.905], [12.387, 13.618, 0.145], [2.154, 3.109, 2.904], [8.234, 6.271, 7.394], [13.182, 11.829, 9.573], [4.762, 8.042, 11.884], [1.389, 6.831, 6.501], [12.901, 6.862, 1.288], [8.801, 0.142, 14.72], [6.56, 13.46, 7.865], [2.254, 8.921, 0.158], [10.502, 12.048, 12.806], [13.285, 3.302, 14.724], [13.007, 3.019, 11.026], [12.253, 3.256, 6.771], [7.989, 6.56, 14.448], [5.261, 7.181, 4.251], [0.093, 0.603, 4.887], [5.766, 4.248, 11.996], [3.033, 9.942, 11.599], [0.098, 8.93, 9.198], [1.893, 12.051, 2.463]], "Te": [[3.89, 10.969, 0.49], [2.121, 4.325, 5.876], [10.917, 7.744, 7.828], [0.723, 7.448, 3.637], [11.466, 14.659, 7.515], [12.235, 1.084, 5.218], [2.868, 2.589, 8.99], [3.628, 6.73, 0.909], [6.901, 11.578, 9.632], [13.944, 2.1, 2.08], [6.075, 4.318, 7.385], [14.202, 14.222, 11.041], [6.218, 4.376, 14.667], [5.49, 14.354, 0.775], [8.558, 2.757, 14.318], [6.509, 7.402, 10.044], [13.324, 5.199, 5.295], [1.196, 13.716, 14.759], [13.165, 5.495, 11.781], [0.99, 8.923, 12.871], [14.792, 1.685, 12.413], [10.627, 2.11, 10.638], [8.904, 5.749, 11.947], [9.755, 9.638, 11.643], [11.244, 0.585, 13.777], [0.885, 14.336, 7.163], [14.216, 13.284, 3.68], [0.11, 9.339, 1.657], [3.772, 8.012, 6.889], [3.157, 13.691, 10.163], [11.138, 4.753, 0.805], [10.066, 3.619, 8.157], [7.487, 10.377, 2.173], [6.274, 8.601, 13.917], [3.386, 10.533, 4.28], [14.486, 9.212, 6.615], [8.982, 14.166, 2.181], [0.637, 6.218, 9.077], [12.656, 11.374, 6.901], [8.318, 13.709, 5.923], [2.57, 2.61, 0.234], [10.56, 12.107, 1.212], [12.876, 9.381, 10.599], [4.304, 12.899, 6.731], [6.845, 0.882, 8.937], [2.133, 10.569, 9.241], [7.322, 6.164, 2.614], [9.276, 4.791, 5.349], [0.012, 5.528, 14.889], [4.972, 3.172, 3.228], [6.745, 0.851, 4.746], [10.806, 12.964, 10.133], [13.298, 11.778, 13.594], [3.901, 12.249, 12.544], [11.035, 8.383, 3.551], [14.184, 2.789, 8.57], [7.161, 8.373, 5.866], [7.743, 13.713, 12.791], [3.352, 5.694, 12.392], [4.948, 1.655, 12.638], [11.783, 8.25, 14.205], [2.855, 14.561, 3.598]]}}, "run_times": ["melt and quench on a learned NEP in LAMMPS, and an anneal on PET-MAD-S 1.6, 6 runs (100 atoms): 1,000 to 1,334 s each on 4 vCPUs (AMD EPYC).", "r²SCAN+rVV10 relaxation in VASP, 4 runs (100 atoms): 1,297 to 2,132 s each on 16 vCPUs (AMD EPYC).", "r²SCAN response to a field in VASP, 2 runs (100 atoms): 1,858 to 4,070 s each on 16 vCPUs (AMD EPYC, Intel Xeon).", "r²SCAN+rVV10 force constants in VASP, 2 runs (100 atoms): 521 to 628 s each on 16 vCPUs (Intel Xeon).", "r²SCAN+rVV10 elastic constants in VASP, 4 runs (100 atoms): 1,036 to 1,435 s each on 16 vCPUs (AMD EPYC, Intel Xeon).", "HSE06 levels in VASP, 3 runs (100 atoms): 159 to 237 s each on 16 vCPUs (AMD EPYC, Intel Xeon).", "r²SCAN optical spectrum in VASP, 3 runs (100 atoms): 404 to 570 s each on 16 vCPUs (AMD EPYC, Intel Xeon).", "r²SCAN response to a field in VASP, with no result: 85 s on 16 vCPUs (Intel Xeon)."]}